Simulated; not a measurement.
{"material": "amorphous Si₃₈C₃₂H₃₀ at 2.293 g/cm³", "nominal_atomic_percent": {"C": 32.0, "H": 30.0, "Si": 38.0}, "how_its_cells_were_made": "Learned potentials (NEPs) cooled 6 melts of about 127 atoms (starting temperature 3900 K) at 34 K/ps, at the stated density. Of several coolings of each, the amorphous one of lowest energy was annealed by the learned potential PET-MAD. The amorphous ones were 1 from the NEP fitted to PBEsol. VASP, in r²SCAN+rVV10 without spin, then relaxed each glass's atoms at 0 K. Springs hindered gas molecules from forming while it was hot. The density is an input. So fast a quench leaves far more dangling bonds than a real film has, and the composition may really crystallise or unmix.", "cell": "Number 1 of 1. One cell's values scatter about the glass's.", "atoms_in_the_cell": {"C": 41, "H": 38, "Si": 48}, "structure": {"method": "A learned potential's quench, last relaxed in r²SCAN+rVV10 by our DFT code.", "cubic_cell_side_angstrom": 11.081, "positions_angstrom": {"C": [[0.83, 10.71, 1.84], [2.28, 5.95, 7.02], [3.69, 10.69, 6.03], [9.45, 5.15, 10.99], [2.45, 8.38, 0.49], [5.48, 7.53, 6.5], [9.31, 10.97, 10.94], [0.88, 9.56, 7.06], [0.74, 6.51, 6.64], [6.31, 10.94, 1.3], [3.9, 9.67, 2.76], [0.54, 2.22, 10.88], [10.59, 8.28, 0.66], [3.82, 6.34, 2.16], [1.89, 2.48, 2.62], [4.6, 3.97, 3.28], [6.44, 10.15, 4.58], [3.26, 0.51, 0.26], [1.79, 5.31, 4.2], [0.84, 7.23, 9.34], [8.33, 7.96, 5.56], [2.97, 2.77, 5.51], [0.8, 5.36, 1.22], [2.3, 1.48, 8.23], [6.7, 5.46, 1.21], [5.23, 8.03, 0.42], [1.44, 0.07, 4.71], [6.42, 7.72, 3.16], [0.64, 4.29, 8.95], [3.23, 6.02, 10.28], [9.0, 6.84, 2.62], [9.73, 9.0, 8.51], [4.92, 1.27, 3.9], [7.79, 8.41, 0.31], [11.05, 8.43, 4.08], [8.88, 9.99, 2.67], [0.93, 10.38, 9.96], [7.13, 6.58, 9.22], [9.48, 10.63, 5.79], [10.4, 1.15, 8.26], [2.66, 8.2, 5.21]], "H": [[8.71, 3.78, 2.11], [5.71, 1.28, 10.15], [8.39, 2.01, 6.55], [7.51, 3.09, 0.13], [5.45, 8.42, 7.15], [9.71, 4.33, 6.76], [6.54, 3.17, 5.2], [5.17, 5.18, 7.85], [0.66, 3.9, 6.34], [4.16, 8.45, 9.15], [4.03, 5.29, 10.3], [7.59, 7.55, 8.98], [4.99, 2.21, 7.81], [7.04, 2.82, 2.84], [10.62, 2.08, 5.68], [7.33, 9.74, 7.32], [4.26, 5.98, 5.03], [8.62, 2.36, 9.91], [3.43, 4.0, 7.96], [4.0, 2.9, 9.92], [8.27, 4.1, 8.75], [7.2, 5.08, 3.93], [9.62, 5.98, 8.3], [5.15, 2.31, 1.16], [6.15, 10.02, 9.79], [8.13, 1.1, 4.07], [3.52, 10.26, 8.9], [10.69, 3.9, 3.26], [10.15, 6.0, 4.8], [7.26, 5.38, 6.74], [10.51, 1.42, 3.33], [3.25, 8.37, 7.79], [4.39, 4.1, 0.52], [3.96, 2.93, 5.97], [7.76, 0.48, 8.7], [6.04, 1.08, 6.53], [8.51, 1.55, 1.84], [10.99, 6.76, 9.67]], "Si": [[6.64, 8.28, 4.97], [8.07, 4.24, 0.86], [8.67, 9.24, 6.86], [9.29, 9.08, 10.55], [3.81, 7.82, 10.43], [2.67, 9.31, 6.79], [0.85, 0.98, 3.16], [1.97, 5.77, 8.95], [3.69, 7.07, 6.18], [6.68, 6.94, 11.06], [0.96, 8.58, 10.63], [10.88, 4.99, 7.38], [0.08, 0.38, 0.2], [10.22, 6.46, 1.18], [5.1, 1.04, 0.4], [1.16, 7.12, 4.83], [0.19, 7.98, 7.81], [9.69, 1.27, 6.53], [9.54, 7.3, 4.38], [6.29, 9.49, 0.1], [3.57, 5.43, 3.7], [8.24, 0.17, 1.4], [2.03, 4.4, 5.83], [4.78, 7.96, 2.24], [2.64, 10.1, 1.35], [2.41, 6.42, 0.9], [7.31, 6.1, 2.85], [6.27, 6.14, 7.55], [0.06, 4.17, 10.83], [8.26, 10.7, 4.33], [11.02, 10.45, 8.41], [5.97, 2.83, 3.86], [5.45, 10.77, 3.01], [4.96, 4.85, 1.63], [2.44, 1.04, 6.2], [10.69, 9.33, 2.34], [5.34, 0.26, 5.51], [0.11, 9.94, 5.34], [8.93, 1.0, 9.46], [3.46, 2.5, 3.67], [3.75, 2.66, 8.49], [2.97, 9.88, 4.41], [2.35, 2.38, 0.68], [0.99, 4.23, 2.81], [8.61, 5.42, 9.35], [2.59, 0.1, 9.6], [0.73, 2.3, 8.96], [8.01, 8.41, 2.19]]}}, "density": {"method": "It's an input.", "g_per_cm3": 2.29}, "pressure": {"method": "The static pressure at that density, in r²SCAN+rVV10 by our DFT code.", "known_error": "It was within 1.5 GPa of VASP's in 19 films. It depends on the quench, and isn't a prediction of a deposited film's stress.", "gpa": -4.1}, "thermal_conductivity": {"method": "Calculated by the harmonic theory of Allen and Feldman, in r²SCAN+rVV10 without spin, by our plane-wave PAW DFT code. That relaxed the cell's atoms again at its volume, to 0.003 eV/Å, and found its force constants by perturbation theory, at 500 eV and the k-point (¼, ¼, ¼). They were interpolated to 4×4×4 wavevectors, with the long-ranged forces of the Born charges. A mode's diffusivity sums its couplings to the others by the heat flux, and we gave that sum's delta function a Gaussian's standard deviation of 1.7 meV, which is four spacings of the lower half of the modes. The modes have Bose–Einstein statistics, and the structure is frozen at every temperature. Anharmonicity, the long free paths of sound waves, any electrons' heat and a film's interfaces are left out.", "known_error": "It failed its check, and can read far too low. For 17 films of silicon nitride, silicon and carbon at room temperature, it gave a median 0.7 of the measured value, and 0.4 to 1.0 for eight in ten. It told them apart no better than one constant does. Hydrogenated silicon came out at a third of the measured value, and a bulk diamond-like carbon at under a tenth. Three carbon films read 0.8 to 1.5 at room temperature, and 0.4 to 0.9 at 100 K.", "cautions": ["Some of these results are doubtful; see the notes after them."], "at_300_k_w_per_m_k": 0.898, "along_x_y_and_z_at_300_k_w_per_m_k": [0.854, 0.859, 0.98], "by_temperature_w_per_m_k": {"100 K": 0.365, "150 K": 0.561, "200 K": 0.707, "250 K": 0.816, "300 K": 0.898, "400 K": 1.01, "500 K": 1.07, "600 K": 1.11}, "notes_on_the_results": {"cautions": ["In this cell, halving or doubling the Gaussian changes the value at 100 K by 17%."]}}, "dielectric_response": {"method": "Perturbation theory in r²SCAN+rVV10 by our DFT code, on a shifted 2×2×2 mesh, with the ions' part from the harmonic modes at Γ. One soft mode can dominate that part in a cell.", "known_error": "These weren't checked against measurements, and defect levels in a quenched cell's gap can inflate them. In 16 cells the electronic constant was a median 7% above that of a method in VASP, and the static one 11%.", "electronic_dielectric_constant": 5.84, "static_dielectric_constant": 9.04, "mean_born_charges_e": {"C": -2.4, "H": -0.46, "Si": 2.41}}, "notes_on_the_results": {"remarks": ["5 of the 6 melts ended with crystallites or stacked layers, and are left out."]}, "run_times": ["r²SCAN+rVV10 relaxation, perturbation theory with a field and Allen–Feldman sums in our DFT code (127 atoms): 746 s on 16 vCPUs (AMD EPYC)."]}